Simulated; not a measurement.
{"formula": "Sr8Pd2Ga", "space_group": "Cm", "property": "relaxed structure and formation energy", "method": {"name": "r²SCAN", "program": "dft", "known_error": "On alloys and other crystals with few anions or none in our tests, it missed measured formation enthalpies by 0.05 eV per atom and volumes by 1.5% on average. Its competing phases and elements may have used any of our builds. Put on one zero, their energies agreed within 0.13 meV per atom in nine of ten, but about one magnetic run in fifty ended in another state."}, "notes": ["A learned potential took the relaxation's first steps, and DFT finished it. No distortion of lower symmetry was looked for, except any that an order of spins or orbitals brings, so the crystal may be unstable against one.", "The hull is built from a list of measured and predicted phases of these elements, in the same method. Most of those were relaxed by a learned potential and then loosely by DFT, which in a few left the potential's cell as it was.", "In our tests the cohesive energies of 22 transition metals missed by 0.4 eV per atom on average, and a compound carries its elements' errors in proportion.", "The states at the Fermi level are averaged over about 0.1 eV.", "A label such as Sr1 counts that element's sites, in the structure's order.", "The formation energy is relative to fcc Sr (ferromagnetic in r²SCAN, unlike the real metal; the moments lower that metal by about 8 meV per Sr atom), fcc Pd (ferromagnetic in r²SCAN, unlike the real metal; the moments lower that metal by about 10 meV per Pd atom) and α-Ga.", "Our list of phases has no other structure of this formula, so none was compared.", "r²SCAN can give a metal moments that are too large, or that the real one lacks, and can choose the wrong order."], "values": {"formation_energy_eV_per_atom": -0.256, "energy_above_hull_meV_per_atom": 102, "cohesive_energy_eV_per_atom": 2.56, "band_gap_eV": 0.0, "states_at_fermi_level_per_eV_per_atom": 0.54, "unenhanced_sommerfeld_coefficient_mJ_per_K2_per_mol_of_atoms": 1.26, "density_g_per_cm3": 3.73, "volume_Å3_per_atom": 39.85, "magnetic_order": "ferromagnetic", "kind_of_order_is_decided_in_this_method": true, "net_moment_μB_per_formula_unit": 0.9, "dimensions_of_bonding": 3, "is_polar": true, "nearest_neighbours_Å": {"Sr–Pd": 3.07, "Sr–Ga": 3.28}, "neighbours": {"Sr1": "1 Ga at 3.39 Å, 2 Pd at 3.48 Å and 6 Sr at 3.90 to 4.34 Å", "Sr2": "2 Pd at 3.24 Å (107° apart), 1 Ga at 3.70 Å and 10 Sr at 4.15 to 4.34 Å", "Sr3": "1 Ga at 3.33 Å, 2 Pd at 3.47 and 4.12 Å and 7 Sr at 3.87 to 4.30 Å", "Sr4": "2 Pd at 3.07 Å, 1 Ga at 3.37 Å and 6 Sr at 3.66 to 4.00 Å", "Sr5": "2 Pd at 3.17 and 3.18 Å, 1 Ga at 3.28 Å and 9 Sr at 3.66 to 4.30 Å", "Pd": "8 Sr (7 at 3.07 to 3.48 and 1 at 4.12 Å)", "Ga": "8 Sr at 3.28 to 3.70 Å"}, "lowest_mixture_of_other_formulas": [{"formula": "Sr4Pd", "space_group": "I4/mmm", "share_of_atoms": 0.597, "formation_energy_eV_per_atom": -0.294, "structure_is_from": "OQMD"}, {"formula": "Sr7Pd3", "space_group": "Pnma", "share_of_atoms": 0.208, "formation_energy_eV_per_atom": -0.425, "structure_is_by_analogy": true}, {"formula": "Sr8Ga7", "space_group": "P2_13", "share_of_atoms": 0.195, "formation_energy_eV_per_atom": -0.481, "structure_is_from": "the Materials Project"}], "energy_above_that_mixture_meV_per_atom": 102}, "structure": {"cell": {"a": 9.381, "b": 13.942, "c": 7.014, "beta": 107.1}, "sites": [["Sr", "2a", 0, 0, 0], ["Sr", "2a", 0.2768, 0, 0.6016], ["Sr", "4b", 0.1266, 0.2893, 0.7725], ["Sr", "4b", 0.3426, 0.3666, 0.3831], ["Sr", "4b", 0.4243, 0.1401, 0.1731], ["Pd", "4b", 0.1462, 0.1865, 0.3301], ["Ga", "2a", 0.6383, 0, 0.9992]], "relaxed_in": "r²SCAN", "before_relaxation": {"source": "a calculated one from the Alexandria database", "space_group": "Cm", "cell": {"a": 9.604, "b": 14.221, "c": 6.593, "beta": 106.07}, "sites": [["Sr", "2a", 0, 0, 0], ["Sr", "2a", 0.2669, 0, 0.6095], ["Sr", "4b", 0.1311, 0.2747, 0.801], ["Sr", "4b", 0.3372, 0.3672, 0.3857], ["Sr", "4b", 0.4305, 0.1338, 0.2014], ["Pd", "4b", 0.1364, 0.1879, 0.309], ["Ga", "2a", 0.6325, 0, 0.9597]]}}, "run_times": {"relaxation_and_ground_state": ["The learned potential PET-MAD, first guess at the structure, which DFT may not use (11 atoms): 12 s on 4 vCPUs (AMD EPYC).", "r²SCAN single point, 2 runs (11 atoms): 14 s (80 k-points, light settings) and 56 s (24 k-points, spin-polarised) on 4 vCPUs (AMD EPYC).", "r²SCAN single point, 7 runs (spin-polarised, light settings): from 39 s (11 atoms, 80 k-points) to 5.7 min (22 atoms, 40 k-points) on 16 vCPUs, summing to 18 min.", "r²SCAN relaxation, 4 runs (11 atoms): from 14 s (216 k-points, 2 steps) to 96 s (96 k-points, spin-polarised, 7 steps) on 16 vCPUs (AMD EPYC), summing to 3.5 min.", "r²SCAN single point with band energies (11 atoms, 216 k-points, bands at 159 k-points, spin-polarised): 99 s on 16 vCPUs (AMD EPYC).", "Together these used 6.3 vCPU-hours."]}}